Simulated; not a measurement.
{"material": "amorphous Ti₆₂Nb₂₃Sc₁₀Zr₅ oxide", "nominal_atomic_percent": {"Nb": 7.5, "O": 67.37, "Sc": 3.26, "Ti": 20.23, "Zr": 1.63}, "how_its_cells_were_made": "The learned potential PET-MAD-S 1.6 cooled 6 melts of about 99 atoms (starting temperature 2800 to 3400 K) at 63 to 74 K/ps, with its pressure corrected to DFT's, to 45% of their starting temperature, and then to 300 K in a few ps. VASP, in r²SCAN+rVV10 without spin, then relaxed each glass's atoms and volume at 0 K. Springs kept the hot anions from pairing. So fast a quench leaves more disorder than a real glass has, and the composition may really crystallise or unmix.", "cell": "Number 4 of 6. One cell's values scatter about the glass's.", "atoms_in_the_cell": {"Nb": 7, "O": 66, "Sc": 3, "Ti": 20, "Zr": 2}, "structure": {"method": "A learned potential's quench, last relaxed in r²SCAN+rVV10 by our DFT code.", "cubic_cell_side_angstrom": 10.532, "positions_angstrom": {"Nb": [[2.99, 5.28, 1.64], [1.23, 9.63, 3.48], [9.05, 4.56, 9.17], [4.34, 1.2, 3.9], [0.94, 7.46, 7.81], [9.66, 1.1, 6.48], [0.65, 1.53, 9.73]], "O": [[0.42, 7.87, 9.59], [0.09, 8.47, 1.79], [2.44, 9.05, 4.86], [9.9, 8.06, 7.08], [4.69, 3.02, 8.83], [7.63, 9.69, 9.61], [4.11, 0.45, 5.7], [4.3, 3.47, 1.82], [7.97, 7.94, 1.37], [8.18, 4.1, 4.76], [6.39, 7.46, 3.41], [10.43, 0.28, 2.83], [2.76, 3.86, 7.2], [8.0, 2.92, 9.46], [5.97, 2.13, 0.58], [2.77, 6.15, 3.71], [4.16, 0.52, 10.16], [10.27, 2.85, 2.95], [6.57, 1.05, 8.57], [5.96, 4.97, 3.32], [2.52, 1.08, 8.05], [4.49, 6.44, 1.95], [1.89, 6.57, 0.92], [4.79, 9.68, 7.84], [1.93, 4.01, 2.48], [1.42, 6.46, 6.23], [0.79, 4.48, 4.94], [0.23, 8.0, 4.22], [1.67, 5.74, 8.61], [8.48, 9.03, 3.7], [2.48, 9.22, 2.1], [7.07, 4.78, 8.18], [6.14, 5.83, 5.72], [5.61, 9.11, 1.39], [6.98, 7.85, 7.99], [8.19, 5.82, 2.53], [5.77, 2.79, 6.46], [10.49, 5.9, 2.89], [7.93, 9.95, 6.52], [0.15, 3.19, 8.74], [8.18, 2.32, 6.84], [3.47, 2.76, 4.77], [2.33, 8.76, 7.6], [1.42, 10.26, 10.01], [2.17, 0.83, 3.8], [9.72, 1.38, 0.34], [2.16, 2.21, 0.08], [5.67, 10.21, 3.87], [5.96, 2.31, 3.78], [8.06, 2.99, 2.04], [6.55, 4.79, 0.81], [8.46, 1.36, 4.52], [10.35, 10.16, 5.41], [6.14, 7.05, 10.36], [8.7, 6.32, 9.76], [8.69, 6.92, 4.96], [9.69, 5.25, 7.58], [4.02, 0.91, 2.07], [4.49, 6.11, 8.06], [10.14, 0.63, 8.17], [9.91, 4.41, 0.44], [3.26, 8.65, 10.29], [3.37, 4.48, 10.42], [0.5, 2.26, 5.97], [7.7, 0.32, 1.86], [4.69, 7.88, 5.67]], "Sc": [[3.78, 2.19, 6.86], [0.79, 4.27, 6.98], [4.73, 6.53, 4.16]], "Ti": [[9.36, 7.5, 2.76], [6.38, 6.44, 1.61], [4.06, 2.48, 0.22], [9.01, 1.37, 2.76], [6.18, 6.26, 7.51], [9.11, 8.76, 5.53], [3.68, 9.17, 6.18], [6.8, 9.33, 2.83], [7.69, 7.8, 10.03], [6.68, 9.78, 7.93], [3.27, 4.91, 8.62], [4.03, 9.8, 1.07], [6.47, 2.9, 8.19], [9.52, 4.37, 2.14], [7.25, 2.64, 5.19], [1.13, 6.22, 4.42], [3.06, 10.14, 8.94], [1.44, 8.33, 0.47], [6.19, 3.52, 2.03], [7.48, 5.74, 4.39]], "Zr": [[1.49, 2.78, 4.04], [7.63, 1.11, 10.46]]}}, "density": {"method": "The volume that VASP's r²SCAN+rVV10 gave after the learned potential's quench.", "known_error": "It was 4% from the measured density (root mean square) in 45 oxide glasses and dense films.", "g_per_cm3": 4.24}, "thermal_conductivity": {"method": "Calculated by the harmonic theory of Allen and Feldman, in r²SCAN+rVV10 without spin, by our plane-wave PAW DFT code. That relaxed the cell's atoms again at its volume, to 0.003 eV/Å, and found its force constants by perturbation theory, at 500 eV and Γ. They were interpolated to 4×4×4 wavevectors, with the long-ranged forces of the Born charges. A mode's diffusivity sums its couplings to the others by the heat flux, and we gave that sum's delta function a Gaussian's standard deviation of 1.2 meV, which is four spacings of the lower half of the modes. The modes have Bose–Einstein statistics, and the structure is frozen at every temperature. Anharmonicity, the long free paths of sound waves, any electrons' heat and a film's interfaces are left out.", "known_error": "It usually reads low, and it failed its check on films. For about 55 bulk oxide glasses at room temperature, it gave a median 0.8 of the measured value, and 0.65 to 1.1 for eight in ten. About a quarter of those were measured as diffusivities, which we multiplied by our own heat capacities. For 19 oxide and nitride films the median was 0.8 too, but that range was 0.5 to 1.6, and it predicted the changes between one laboratory's films no better than assuming none. In–Zn and In–Ga–Zn oxides read 0.45 to 0.75, and no oxide of Hf or Zr could be checked. Other temperatures are nearly unchecked, and the cold values can be much lower still, as Si₃N₄'s was at 100 K.", "at_300_k_w_per_m_k": 1.15, "along_x_y_and_z_at_300_k_w_per_m_k": [1.13, 1.2, 1.12], "by_temperature_w_per_m_k": {"100 K": 0.538, "150 K": 0.776, "200 K": 0.945, "250 K": 1.07, "300 K": 1.15, "400 K": 1.26, "500 K": 1.32, "600 K": 1.36}}, "dielectric_response": {"method": "Perturbation theory in r²SCAN+rVV10 by our DFT code, on a shifted 2×2×2 mesh, with the ions' part from the harmonic modes at Γ. One soft mode can dominate that part in a cell.", "known_error": "These weren't themselves checked against measurements. In 356 oxide cells both constants were a median 2% above those of a method in VASP, whose static constant erred by about 25% against measured oxides. That one was 1.6 to 1.8 times too high for five of nine films with much La or Zr, and only 0.4 to 0.6 of the four highest measured constants, those of Nb₂O₅, SrTa₂O₆, LaLuO₃ and a bismuth borate.", "electronic_dielectric_constant": 5.31, "static_dielectric_constant": 33.4, "mean_born_charges_e": {"Nb": 6.68, "O": -2.67, "Sc": 4.04, "Ti": 5.28, "Zr": 5.99}}, "run_times": ["r²SCAN+rVV10 relaxation, perturbation theory with a field and Allen–Feldman sums in our DFT code (98 atoms): 525 s on 16 vCPUs (AMD EPYC)."]}